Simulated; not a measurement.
{"material": "R-3c InF₃(0001) on Pnma SrCaSn(001)", "family": "junctions of semiconductors and insulators", "design": {"substrate": "SrCaSn", "film": "InF3", "fit": 1}, "method": "One abrupt interface between two stoichiometric slabs in vacuum, at 0 K, with the film strained to the substrate. Indices are on the axes of each space group's standard setting. Each crystal was relaxed beforehand in r²SCAN+rVV10 in VASP. The learned potential PET-MAD ranked its faces and endings, and with D3 chose the arrangement, and but for magnetic metals and some other magnets set the film's thinning and inner displacements and each slab's far face, which DFT holds as they are. r²SCAN+rVV10 in our DFT code (PAW, 480 eV, dipole correction) relaxed up to 6 Å on each side of the interface, and the same atoms of each slab alone, for up to three pairs of endings. The values are those of the pair with the highest work of separation less the cost of its two cuts, which is the potential's less what the bare slabs gain in DFT. Band edges are those of the unstrained bulk crystals in HSE06, plus any spin–orbit shift from r²SCAN in VASP, lined up by the atoms' potentials in each slab's middle, and followed to the interface along any field there.", "check_against_measurements": {"summary": "The valence offsets were compared with published measurements on 103 pairs, whatever face was measured, and the conduction offsets on 40, many of them derived from measured gaps. They were 0.91 and 0.93 eV off (root mean square). Half of the valence offsets were within 0.38 eV, but 19 missed by over 1 eV, and the worst by 3.9 eV. Sorted afterwards, those with a face that is said to be made neutral by a partly filled plane, or with a warning of a field, did no better than predicting no change, and those with a gap of over 6 eV were about 1.2 eV off. The work and the dipole are unchecked. About a fifth of the library was added after this comparison: most of its magnets, ordered alloys and semimetals, every crystal of over 24 atoms, and those with Pr, Nd or a noble gas.", "properties": {"valence offset": {"bar": "missed, with a mean error in a change of 0.92 eV, against a bar of 0.35 and 1.76 for predicting no change", "least_change_taken_as_resolved": "0.95 eV"}, "conduction offset": {"bar": "missed, with a mean error in a change of 0.70 eV, against a bar of 0.35 and 1.42 for predicting no change", "least_change_taken_as_resolved": "0.95 eV"}}}, "known_limit": "Our DFT code often warns that a k-mesh, which is shifted off Γ, lacks the crystal's symmetry. For 107 bulk crystals with that warning, the HSE06 gaps were within 0.1 eV of VASP's. Its effect on the slabs is untested.", "warnings": ["Nothing tests how far the two crystals would react in time, or whether this interface could be grown. Other faces, endings or oxygen contents can give very different values."], "caution": "Some of these results are doubtful; see the notes after them.", "substrate": {"formula": "SrCaSn", "space_group": "Pnma", "lattice_lengths_A": [8.417, 5.141, 9.607], "face": "(001)", "cells_in_the_ending": 1, "outer_planes_before_relaxing": "Sr, Sn at 0.7 Å, Ca at 1.1 Å, Ca at 2.4 Å", "on_the_relaxed_bare_face": "each element's outermost atom lies at a depth of 0.0 Å for Sr, 0.7 Å for Sn and 0.9 Å for Ca", "hse06_gap_eV": 0.62, "r2scan_rvv10_gap_without_spin_orbit_coupling_eV": 0.57, "spin_orbit_coupling_included": true, "bare_ionisation_energy_eV": 2.74, "bare_electron_affinity_eV": 2.13}, "film": {"formula": "InF3", "space_group": "R-3c", "lattice_lengths_A": [5.083, 5.083, 14.821], "face": "(0001)", "cells_in_the_ending": 2, "outer_planes_before_relaxing": "In, F₆ at 1.2 Å, In₂ at 2.5 Å", "on_the_relaxed_bare_face": "each element's outermost atom lies at a depth of 0.0 Å for F and 0.9 Å for In", "note": "The lattice lengths are the unstrained crystal's, and the bare levels the strained film's.", "hse06_gap_eV": 6.44, "r2scan_rvv10_gap_without_spin_orbit_coupling_eV": 5.04, "spin_orbit_coupling_included": true, "bare_ionisation_energy_eV": 11.39, "bare_electron_affinity_eV": 4.96}, "fit": "2 cells of InF₃(0001) on 1 of SrCaSn(001), with [11-20] along [010], in 43.3 Å² and 94 atoms; the film is strained by +1.1% and −4.4% in the plane and +2.1% along its normal", "values": {"valence_offset_eV": -6.33, "conduction_offset_eV": -0.51, "work_of_separation_J_per_m2": 2.21, "shortest_distance_across_A": 2.21, "interface_dipole_eV": 2.32, "alignment": "staggered (type II), with the lower conduction edge in InF₃ and the higher valence edge in SrCaSn"}, "standard_errors": {"valence_offset_eV": 0.2, "conduction_offset_eV": 0.2, "interface_dipole_eV": 0.2}, "definitions": {"valence_offset_eV": "The film's valence edge less the substrate's.", "conduction_offset_eV": "The film's conduction edge less the substrate's.", "work_of_separation_J_per_m2": "The energy to part the interface into two relaxed slabs, with the film still strained.", "shortest_distance_across_A": "The shortest distance between an atom of the substrate and one of the film.", "interface_dipole_eV": "How far joining raises the film's levels against the substrate's, from where a common vacuum level puts them.", "standard_errors": "Rough allowances for tied endings, a field in a slab, charge in r²SCAN's bands or a semimetal's gap on the k-mesh. They aren't statistical, and leave out the method's own error."}, "search": ["the learned potential PET-MAD, with D3's dispersion, relaxed 32 placings, and has a work of separation of 2.61 J/m² for this one", "SrCaSn ends, before relaxing and in one cell of its face, in Sr, Sn at 0.7 Å, Ca at 1.1 Å, Ca at 2.4 Å", "InF₃(0001) is made neutral by a partly filled outer plane, and ends, before relaxing and in 2 cells of its face, in In, F₆ at 1.2 Å, In₂ at 2.5 Å"], "other_endings": [], "bonding": "shortest distance across 2.21 Å (F–Ca, the film's atom first); contacts within 1.17 times their covalent radii and 0.7 Å of both atoms' shortest: F–Ca 9.2 per nm² at 2.21–2.68 Å, F–Sr 9.2 per nm² at 2.33–2.56 Å, In–Ca 2.3 per nm² at 2.95 Å, In–Sn 4.6 per nm² at 3.04–3.10 Å", "structure": {"cell_A": [[5.141, 0.0, 0.0], [0.0, 8.417, 0.0], [0.0, 0.0, 56.0]], "symbols": "Sr Sn Ca Ca Sn Sr Sr Sn Ca Ca Sn Sr Sr Sn Ca Ca Sn Sr Sr Sn Ca Ca Sn Sr Sr Sn Ca Ca Sn Sr In F F F F F F In In F F F F F F In In F F F F F F In In F F F F F F In In F F F F F F In In F F F F F F In In F F F F F F In In F F F F F F In", "substrate_atoms": 30, "positions_from_the_learned_potential_A": [[3.86, 3.98, 7.01], [1.29, 2.07, 7.74], [1.28, 7.35, 7.85], [3.86, 1.18, 9.31], [3.85, 6.39, 9.58], [1.29, 4.06, 10.4], [1.29, 8.27, 11.65], [3.86, 2.22, 12.38], [3.86, 5.46, 12.75], [1.29, 2.95, 14.11], [1.29, 6.2, 14.48], [3.86, 0.18, 15.18], [3.86, 4.39, 16.48], [1.29, 1.99, 17.18], [1.29, 7.16, 17.55], [3.86, 1.25, 18.91], [3.86, 6.43, 19.29], [1.29, 4.03, 19.99], [1.29, 8.24, 21.29], [3.86, 2.22, 21.98], [3.86, 5.46, 22.36], [1.29, 2.95, 23.72], [1.29, 6.2, 24.09], [3.86, 0.25, 24.91], [3.86, 4.25, 26.12], [1.28, 2.1, 26.89], [1.3, 7.33, 26.97], [3.96, 1.04, 30.04], [3.89, 6.49, 28.41], [1.3, 4.06, 29.88], [3.9, 0.32, 47.93], [3.0, 6.94, 48.83], [0.68, 4.61, 48.93], [0.23, 7.35, 48.39], [5.02, 1.87, 48.76], [2.37, 1.22, 48.99], [3.21, 3.95, 48.88], [4.26, 5.56, 47.99], [1.56, 2.92, 48.13], [0.2, 6.02, 46.23], [2.9, 7.68, 46.38], [2.95, 4.76, 46.48], [2.88, 2.06, 46.61], [0.27, 3.4, 46.52], [0.19, 0.62, 46.35], [1.17, 7.57, 45.23], [3.78, 3.36, 45.17], [4.67, 4.72, 43.95], [2.12, 3.36, 43.93], [2.03, 6.13, 43.96], [2.1, 0.52, 43.95], [4.69, 7.57, 43.93], [4.6, 1.93, 43.96], [1.19, 4.74, 42.69], [3.76, 0.53, 42.69], [2.84, 4.76, 41.41], [0.26, 6.12, 41.44], [0.34, 3.35, 41.42], [0.27, 0.55, 41.41], [2.83, 1.91, 41.44], [2.91, 7.56, 41.42], [3.76, 6.15, 40.16], [1.19, 1.94, 40.16], [2.1, 3.32, 38.9], [4.69, 1.96, 38.89], [4.6, 4.73, 38.91], [4.67, 7.53, 38.9], [2.12, 6.17, 38.89], [2.03, 0.52, 38.91], [3.76, 3.34, 37.64], [1.19, 7.55, 37.64], [0.27, 3.35, 36.36], [2.83, 4.72, 36.39], [2.91, 1.95, 36.38], [2.84, 7.56, 36.36], [0.26, 0.51, 36.39], [0.34, 6.15, 36.38], [1.2, 4.74, 35.16], [3.75, 0.51, 35.19], [4.51, 1.89, 33.81], [2.1, 0.5, 33.87], [1.95, 3.37, 33.7], [2.13, 6.11, 33.86], [4.7, 4.69, 33.85], [4.66, 7.57, 33.87], [1.08, 1.82, 32.71], [3.82, 6.13, 32.67], [2.32, 2.11, 31.01], [4.98, 2.73, 31.18], [0.41, 0.24, 31.45], [0.46, 5.89, 31.46], [3.04, 7.76, 31.47], [3.0, 4.91, 31.24], [1.36, 7.29, 30.0]], "relaxed_positions_A": [[3.86, 3.98, 7.01], [1.29, 2.07, 7.74], [1.28, 7.35, 7.85], [3.86, 1.18, 9.31], [3.85, 6.39, 9.58], [1.29, 4.06, 10.4], [1.29, 8.27, 11.65], [3.86, 2.22, 12.38], [3.86, 5.46, 12.75], [1.29, 2.95, 14.11], [1.29, 6.2, 14.48], [3.86, 0.18, 15.18], [3.86, 4.39, 16.48], [1.29, 1.99, 17.18], [1.29, 7.16, 17.55], [3.86, 1.25, 18.91], [3.86, 6.43, 19.29], [1.29, 4.03, 19.99], [1.29, 8.24, 21.29], [3.86, 2.22, 21.98], [3.86, 5.46, 22.36], [1.29, 2.95, 23.72], [1.29, 6.2, 24.09], [3.86, 0.22, 24.92], [3.87, 4.21, 26.15], [1.3, 2.04, 27.02], [1.3, 7.32, 26.91], [3.97, 1.2, 29.73], [3.88, 6.54, 28.43], [1.35, 4.13, 29.84], [3.9, 0.37, 47.86], [3.0, 6.99, 48.76], [0.67, 4.66, 48.85], [0.23, 7.4, 48.32], [5.02, 1.92, 48.68], [2.37, 1.27, 48.91], [3.21, 4.0, 48.81], [4.25, 5.62, 47.91], [1.56, 2.97, 48.05], [0.2, 6.07, 46.15], [2.9, 7.74, 46.31], [2.94, 4.81, 46.4], [2.88, 2.12, 46.53], [0.27, 3.45, 46.44], [0.19, 0.67, 46.27], [1.16, 7.62, 45.15], [3.78, 3.41, 45.1], [4.67, 4.78, 43.87], [2.11, 3.41, 43.86], [2.03, 6.19, 43.88], [2.1, 0.57, 43.87], [4.68, 7.62, 43.86], [4.6, 1.98, 43.88], [1.19, 4.79, 42.61], [3.76, 0.58, 42.61], [2.83, 4.81, 41.33], [0.25, 6.17, 41.36], [0.34, 3.4, 41.34], [0.26, 0.6, 41.33], [2.82, 1.96, 41.36], [2.91, 7.61, 41.34], [3.75, 6.2, 40.09], [1.18, 1.99, 40.09], [2.1, 3.37, 38.83], [4.68, 2.01, 38.81], [4.6, 4.78, 38.83], [4.67, 7.58, 38.83], [2.11, 6.22, 38.81], [2.03, 0.57, 38.83], [3.76, 3.39, 37.56], [1.19, 7.6, 37.56], [0.26, 3.4, 36.29], [2.82, 4.77, 36.32], [2.91, 2.0, 36.3], [2.83, 7.61, 36.29], [0.25, 0.56, 36.32], [0.34, 6.2, 36.3], [1.2, 4.79, 35.03], [3.74, 0.56, 35.07], [4.53, 1.95, 33.76], [2.05, 0.56, 33.84], [1.89, 3.35, 33.67], [2.19, 6.15, 33.82], [4.68, 4.81, 33.8], [4.66, 7.62, 33.8], [1.06, 1.82, 32.56], [3.84, 6.22, 32.51], [2.37, 2.13, 30.95], [5.0, 2.78, 31.07], [0.29, 0.29, 31.33], [0.5, 5.98, 31.4], [2.93, 7.82, 31.44], [3.02, 4.83, 31.29], [1.35, 7.42, 29.85]], "largest_force_eV_per_A": 0.048}, "notes_on_the_results": {"warnings": ["The slab of InF₃ carries a field, by which its levels are put 0.24 eV lower at the interface than in its middle. The values are less sure for that.", "InF₃'s bare levels, and so the dipole, are those of its partly filled plane, and may be far from a real surface's. So may the line-up, where the crystals hardly bond.", "In r²SCAN's narrower gaps the two crystals' bands overlap, so charge that passes between them may make the offsets too small.", "The joined cell has rearranged, moving an atom of Ca in SrCaSn by 1.2 Å, and another search could end elsewhere.", "Alone, the slab of InF₃ has rearranged, moving an atom of In by 2.4 Å. Its bare levels are that slab's, and the work is measured against it.", "The calculated cell of InF₃ differs in shape from its measured one by over 5%, so the fit and the strains may not be the real crystal's."]}, "run_times": ["structure search with the learned potential PET-MAD and D3 (94 atoms): 356 s on 16 vCPUs (AMD EPYC).", "r²SCAN+rVV10 potentials and edges of a bulk crystal in our DFT code, 2 runs (8 to 12 atoms): 10 to 11 s each on 16 vCPUs (AMD EPYC).", "HSE06 band edges of a bulk crystal in our DFT code, 2 runs (8 to 12 atoms): 8 to 14 s each on 16 vCPUs (AMD EPYC, Intel Xeon).", "r²SCAN+rVV10 relaxation of a slab in our DFT code, 3 runs (30 to 94 atoms): 48 to 705 s each on 16 vCPUs (Intel Xeon).", "r²SCAN+rVV10 single point of a slab in our DFT code, 3 runs (30 to 94 atoms): 41 to 180 s each on 16 vCPUs (Intel Xeon)."]}